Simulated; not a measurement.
{"formula": "CuAl(SO4)2", "space_group": "C2/m", "property": "elastic stiffness", "method": {"name": "r²SCAN, from the stresses under small strains with the atoms relaxed, at 0 K", "program": "dft", "known_error": "In our tests of r²SCAN on semiconductors and insulators without moments, the bulk modulus was typically 6% from the measured one (167 crystals), and the shear modulus 4%, mostly too high (57)."}, "notes": ["The remaining notes are on the crystal's structure and ground state.", "r²SCAN binds monovalent Cu in oxides too weakly against divalent Cu and the metal, by about 0.1 eV for each Cu atom in our test against measurement. So it makes Cu₂O unstable against CuO and Cu, though the real one is stable.", "r²SCAN puts Cu's and Ag's filled d levels too high, so such a compound's gap is typically 0.8 to 1.5 eV too narrow, and can close."], "caution": "Some of these results are doubtful; see the notes after them.", "values": {"bulk_modulus_GPa": null, "shear_modulus_GPa": null, "young_modulus_GPa": null, "poisson_ratio": null, "elastically_stable": null, "elastic_constants_GPa": null, "density_g_per_cm3": 3.13}, "structure": {"cell": {"a": 8.053, "b": 5.039, "c": 7.517, "beta": 100.28}, "sites": [["Cu", "2a", 0, 0, 0], ["Al", "2c", 0, 0, 0.5], ["S", "4i", 0.3196, 0, 0.2966], ["O", "4i", 0.2119, 0, 0.4353], ["O", "4i", 0.2252, 0, 0.1123], ["O", "8j", 0.0706, 0.262, 0.6786]], "relaxed_in": "r²SCAN", "starting_structure": "a calculated one, made by putting other elements into a structure from the Materials Project or the Crystallography Open Database and relaxing it with the learned potential PET-OMat"}, "ground_state": {"method": "r²SCAN", "program": "dft", "energy_above_hull_meV_per_atom": 44, "magnetic_order": "none"}, "notes_on_the_results": {"notes": ["A strain of about 1% moves atoms by up to 0.17 Å, too far for the stresses to be taken as linear in it, so there are no reliable elastic constants. The crystal is very soft along that motion, or unstable. Atoms of the site O3, counting that element's sites in the structure's order, move furthest, one of them roughly along [1−11], under the strain ε₅ = −1.5%, ε₆ = +1.5% (x along a and y in the plane of a and b).", "A linear fit to the stresses all the same gives, in GPa, C₁₁ = 119, C₁₂ = 53.6, C₁₃ = 33.0, C₂₂ = 166, C₂₃ = 25.3, C₃₃ = 59.6, C₄₄ = 1.5, C₅₅ = 55.9, C₆₆ = −1.8, C₁₅ = 47.5, C₂₅ = 4.3, C₃₅ = 44.7, C₄₆ = 33.6 (atoms relaxed under strains of about 1%, x along a and y in the plane of a and b). By those the crystal would be mechanically unstable, but such a fit can't show that it is. These numbers may be far off, and don't count as results."]}, "run_times": {"this_property": ["r²SCAN relaxation in a fixed cell for the elastic constants, 8 runs (12 atoms, 120 k-points): from 11 s (6 steps) to 22 s (8 steps) on 16 vCPUs (AMD EPYC), summing to 2.0 min."]}}